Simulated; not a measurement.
{"subject": "A step of wet etching: the Si–O bond of Si(OSiH₃)₂F–OSiH₃, attacked in water by water, helped by acetic acid, with 3 further water molecules", "context": "The cluster is a free molecule that stands for one site of SiO₂, with no lattice to hold it. The etchant is met in etchants and developers with acetic acid. Clusters and etchants are crossed systematically, so this needn't be a workable etch, and one step's rate isn't a film's etch rate.", "cluster_smiles": "F[Si:1](O[SiH3])(O[SiH3])[O:2][SiH3]", "etchant_smiles": "[OH2:3].CC(O)=O", "numbered_atoms": "1 is the centre, 2 leaves it, and 3 or an atom like it attacks. Protons on N, O, S and halogens are free to move, so the names are of the starting forms.", "total_charge": 0, "method": {"search": "A learned potential (OrbMol-v2), with a correction for the solvent that we fitted to DFT, searched at random for the complexes, intermediates and saddles, with protons passing directly or by way of the other molecules. It kept only paths on which the named etchant breaks the named bond, though a water may bind the centre too, and which leave the cluster's other bonds whole. So an attack by another of the molecules, on another bond or on a capping group may be faster. Most of that search ran on a quicker network that we taught to copy the potential, which then refined the lowest. All structures are closed shells, so no path by way of radicals, or of the solid's own electrons and holes, was searched.", "structures_and_vibrations": "B3LYP-D4 in PySCF, in a C-PCM continuum of water with SMD's radii (but at least 2 Å for metals), then converged the lowest candidates, followed each saddle downhill to both its ends by relaxations in short steps, and gave the vibrations, by differences of its forces. Its basis is def2-SVP on H to F, and def2-TZVP on heavier atoms without the main groups' f functions, with diffuse functions on N, chalcogens and halogens. Every structure, vibration and energy here is from DFT or beyond. ", "energies": "Final energies are single points by PySCF, in the def2-TZVPD basis with density fitting, in SMD's continuum of water at 25 °C, with SMD18's radii for Br and I and at least 2 Å for each metal. Elements past Kr have def2's scalar-relativistic core potentials, and there is no other relativity, no spin–orbit coupling and no counterpoise correction. The second continuum is C-PCM, with 1.2 times the van der Waals radii (1.32 Å for H, and at least 2.4 Å for metals) and no surface tensions. The values in a vacuum are on the same structures. There most ions with two or more negative charges don't bind their last electrons, which only the basis holds in. CCSD(T) is a composite estimate of its basis limit in a vacuum, with ωB97M-V's solvation energy added: Hartree–Fock in quadruple zeta, MP2's correlation extrapolated from triple and quadruple zeta (both by PySCF), and Psi4's DLPNO-CCSD(T) less its local MP2 in triple zeta, with its normal cut-offs, but for a tight one on pairs and looser ones on triples. The bases are jun-cc-pV(n+d)Z for H, B to F and Al to Cl, cc-pwCVnZ for the d block, and aug-cc-pwCVnZ less its highest diffuse shell for the heavier p block, with core potentials from Cu on. The d block's outer cores and the heavier p block's d shells are correlated, and other cores are frozen. On 14 small reactions of ours, the local approximation was 0.014 eV (0.6% of their mean size) from canonical CCSD(T) on average, and at most 0.04 eV (3%), and bound every complex a little too weakly.", "charges_and_bond_orders": "Charges, Wiberg's bond orders (both in intrinsic atomic orbitals) and frontier levels are ωB97M-V's in SMD. Atoms are numbered by their lines in that point's own structure, and angles are in degrees.", "free_energies": "A free energy adds to each method's energy the zero-point and thermal terms of a rigid rotor and harmonic oscillator, with Grimme's free-rotor entropy for soft modes, at 1 mol/L. Each state is the lowest arrangement that was found for it, with no symmetry number or entropy of conformers, so values are for one bond. Changes of conformer and of hydrogen bonds, the moves of protons away from an intermediate's centre or within the reactants' and products' complexes, and a metal's uptake of water are all taken to be fast.", "barriers_and_rates": "The barrier is the largest rise in free energy along the path, from the separate reactants, their complex, or any intermediate that is reached before that rise's top. B3LYP-D4, with estimated thermal terms, judges which minima off the path are so reached. But where such a minimum seemed deep enough to raise the barrier, and its way in lay within about 30 kJ/mol of that top, ωB97M-V at 25 °C settles it for all methods. Every method's barrier is along the path that is lowest by ωB97M-V, which needn't be its own lowest. Rates are Eyring's, with no tunnelling or recrossing. The continuum is that of pure water at 25 °C at every temperature, which is a rough stand-in for a hot or concentrated bath, and its own entropy is counted in the energy. Bringing molecules together costs a gas's entropy here, so a barrier from the separate reactants probably grows too fast with temperature, by roughly 15 kJ/mol in 100 K, and these rates give no reliable activation energy."}, "known_errors": "These calculations missed their check against measurements, in every method. On 31 measured rates of molecules in water, ωB97M-V's barriers are 13 kJ/mol (17%) off on average, which is over a hundredfold in rate. It orders 49 of 53 clearly different pairs of molecules' rates rightly, but its differences are about as far off as the measured ones are large. Against 19 etch rates of Si, Ge and their compounds, each taken as one site's barrier, it's 27 kJ/mol (30%) off, and orders only 16 of 21 clear pairs rightly, so it doesn't predict selectivities. Its 22 activation energies are 30 kJ/mol (51%) too low on average. No molecule tested an oxidation, fluoride's attack on Si, or any bond of Si or Ge but Si–O, and nothing tested HfO₂, ZrO₂, a low-k film or any III–V compound but AlN. For Si–O bonds, ωB97M-V's barriers are 13 kJ/mol (19%) too high on average for four methylsiloxanes with H₃O⁺ and OH⁻, but 30 (30%) too low against six etch rates of silica. Water's own path also runs in such a bath, so a barrier above water's doesn't mean that this etchant slows the step. In our own tests, three new searches in place of the one, with an earlier and less thorough way of following them up, moved 102 barriers by 4 kJ/mol (6%) on average, 13 of them by over 10, and by at most 26. Converging and vibrating the structures again in a triple-zeta basis on every atom moved 21 smaller cases' barriers by 1.2 kJ/mol (1.4%) on average, and by at most 4. The forces leave out the grid's response. Adding it, on a finer grid, moved 34 structures' free energies by 0.3 kJ/mol on average (0.4% of a typical barrier), and by at most 3.", "separate_reactants": {"about": "The zero of every level is the cluster alone at 1 mol/L, and the etchant together with its waters at 1 mol/L, each in the continuum. The etchant's waters are arranged as in a further search, for forms with fewer hydrogen bonds, whose softer vibrations lower the free energy. ", "cluster": {"centre": "Si2", "centre's_charge": 2.02, "centre's_neighbours": [{"atoms": "Si2–O7", "group": "O(Si), which leaves", "length_ang": 1.605, "bond_order": 0.75, "charge": -1.02, "hydrogen_bonds_accepted": 0}, {"atoms": "Si2–F1", "group": "F", "length_ang": 1.605, "bond_order": 0.63, "charge": -0.58, "hydrogen_bonds_accepted": 0, "angle_from_the_leaving_atom": 107}, {"atoms": "Si2–O3", "group": "O(Si)", "length_ang": 1.606, "bond_order": 0.75, "charge": -1.02, "hydrogen_bonds_accepted": 0, "angle_from_the_leaving_atom": 112}, {"atoms": "Si2–O5", "group": "O(Si)", "length_ang": 1.606, "bond_order": 0.75, "charge": -1.02, "hydrogen_bonds_accepted": 0, "angle_from_the_leaving_atom": 112}], "highest_filled_eV": -11.24, "lowest_empty_eV": 0.705}, "etchant_with_its_waters": {"molecules": "C₂H₄O₂ + 4 H₂O", "highest_filled_eV": -10.804, "imaginary_modes_counted_as_real_per_cm": ["11i"]}}, "mechanism": "associative: the centre takes a new group, and the bond breaks afterwards", "lowest_path_found": [{"point": "the reactants' complex", "molecules": "Si₄H₉O₃F + C₂H₄O₂ + 4 H₂O", "free_energy_at_25_C_kJ_per_mol": {"PBE0-D3(BJ)": 37.1, "r²SCAN-D4": 35.3, "LC-ωPBE-D3(BJ)": 36.8, "ωB97M-V in C-PCM": 42.5}, "energy_without_thermal_terms_by_ωB97M-V_kJ_per_mol": -42.4, "centre": "Si2", "centre's_charge": 2.0, "centre's_neighbours": [{"atoms": "Si2–O7", "group": "O(Si), which leaves", "length_ang": 1.597, "bond_order": 0.77, "charge": -1.01, "hydrogen_bonds_accepted": 0}, {"atoms": "Si2–F1", "group": "F", "length_ang": 1.608, "bond_order": 0.63, "charge": -0.57, "hydrogen_bonds_accepted": 0, "angle_from_the_leaving_atom": 109}, {"atoms": "Si2–O3", "group": "O(Si)", "length_ang": 1.615, "bond_order": 0.74, "charge": -1.0, "hydrogen_bonds_accepted": 1, "angle_from_the_leaving_atom": 111}, {"atoms": "Si2–O5", "group": "O(Si)", "length_ang": 1.613, "bond_order": 0.74, "charge": -1.01, "hydrogen_bonds_accepted": 1, "angle_from_the_leaving_atom": 111}]}, {"point": "saddle 1", "what": "Between the two ends of its descents, Si2–O15 forms.", "unstable_mode_per_cm": "132i", "that_mode_mostly_changes": ["Si2–O15"], "free_energy_at_25_C_kJ_per_mol": {"PBE0-D3(BJ)": 59.5, "r²SCAN-D4": 52.3, "LC-ωPBE-D3(BJ)": 58.3, "ωB97M-V in C-PCM": 59.9}, "energy_without_thermal_terms_by_ωB97M-V_kJ_per_mol": -30.6, "centre": "Si2", "centre's_charge": 1.95, "centre's_neighbours": [{"atoms": "Si2–O7", "group": "O(Si), which leaves", "length_ang": 1.621, "bond_order": 0.74, "charge": -1.01, "hydrogen_bonds_accepted": 0}, {"atoms": "Si2–F1", "group": "F", "length_ang": 1.654, "bond_order": 0.56, "charge": -0.61, "hydrogen_bonds_accepted": 0, "angle_from_the_leaving_atom": 98}, {"atoms": "Si2–O3", "group": "O(Si)", "length_ang": 1.622, "bond_order": 0.72, "charge": -1.01, "hydrogen_bonds_accepted": 0, "angle_from_the_leaving_atom": 118}, {"atoms": "Si2–O5", "group": "O(Si)", "length_ang": 1.624, "bond_order": 0.73, "charge": -1.01, "hydrogen_bonds_accepted": 0, "angle_from_the_leaving_atom": 118}, {"atoms": "Si2–O15", "group": "OH₂", "length_ang": 2.337, "bond_order": 0.19, "charge": -0.75, "hydrogen_bonds_accepted": 0, "angle_from_the_leaving_atom": 82}]}, {"point": "intermediate 1", "what": "an adduct", "molecules": "Si₄H₁₁O₄F + C₂H₄O₂ + 3 H₂O", "free_energy_at_25_C_kJ_per_mol": {"PBE0-D3(BJ)": 48.1, "r²SCAN-D4": 39.5, "LC-ωPBE-D3(BJ)": 46.5, "ωB97M-V in C-PCM": 52.0}, "energy_without_thermal_terms_by_ωB97M-V_kJ_per_mol": -42.3, "centre": "Si2", "centre's_charge": 1.91, "centre's_neighbours": [{"atoms": "Si2–O7", "group": "O(Si), which leaves", "length_ang": 1.664, "bond_order": 0.68, "charge": -1.0, "hydrogen_bonds_accepted": 1}, {"atoms": "Si2–F1", "group": "F", "length_ang": 1.721, "bond_order": 0.48, "charge": -0.61, "hydrogen_bonds_accepted": 0, "angle_from_the_leaving_atom": 92}, {"atoms": "Si2–O3", "group": "O(Si)", "length_ang": 1.647, "bond_order": 0.7, "charge": -1.01, "hydrogen_bonds_accepted": 0, "angle_from_the_leaving_atom": 118}, {"atoms": "Si2–O5", "group": "O(Si)", "length_ang": 1.647, "bond_order": 0.7, "charge": -1.02, "hydrogen_bonds_accepted": 0, "angle_from_the_leaving_atom": 121}, {"atoms": "Si2–O15", "group": "OH₂", "length_ang": 1.884, "bond_order": 0.41, "charge": -0.7, "hydrogen_bonds_accepted": 0, "angle_from_the_leaving_atom": 88}]}, {"point": "saddle 2", "what": "Between the two ends of its descents, Si2–O7 breaks, H26 moves from O9 to O13 and H31 moves from O12 to O7.", "unstable_mode_per_cm": "414i", "that_mode_mostly_changes": ["O9–H26", "O13–H26"], "free_energy_at_25_C_kJ_per_mol": {"PBE0-D3(BJ)": 66.9, "r²SCAN-D4": 58.5, "LC-ωPBE-D3(BJ)": 66.6, "ωB97M-V in C-PCM": 78.0}, "energy_without_thermal_terms_by_ωB97M-V_kJ_per_mol": -4.9, "centre": "Si2", "centre's_charge": 1.91, "centre's_neighbours": [{"atoms": "Si2–O7", "group": "O(Si), which leaves", "length_ang": 1.802, "bond_order": 0.49, "charge": -0.97, "hydrogen_bonds_accepted": 1}, {"atoms": "Si2–F1", "group": "F", "length_ang": 1.707, "bond_order": 0.5, "charge": -0.63, "hydrogen_bonds_accepted": 0, "angle_from_the_leaving_atom": 176}, {"atoms": "Si2–O3", "group": "O(Si)", "length_ang": 1.654, "bond_order": 0.7, "charge": -1.01, "hydrogen_bonds_accepted": 0, "angle_from_the_leaving_atom": 92}, {"atoms": "Si2–O5", "group": "O(Si)", "length_ang": 1.662, "bond_order": 0.67, "charge": -1.0, "hydrogen_bonds_accepted": 0, "angle_from_the_leaving_atom": 89}, {"atoms": "Si2–O9", "group": "OH", "length_ang": 1.704, "bond_order": 0.62, "charge": -0.79, "hydrogen_bonds_accepted": 2, "angle_from_the_leaving_atom": 87}], "other_changing_bonds": [{"atoms": "O7–H31", "length_ang": 1.447, "bond_order": 0.22}, {"atoms": "O9–H26", "length_ang": 1.276, "bond_order": 0.34}, {"atoms": "O12–H31", "length_ang": 1.056, "bond_order": 0.6}, {"atoms": "O13–H26", "length_ang": 1.144, "bond_order": 0.48}]}, {"point": "the products' complex", "molecules": "Si₃H₇O₃F + C₂H₄O₂ + SiH₄O + 3 H₂O", "free_energy_at_25_C_kJ_per_mol": {"PBE0-D3(BJ)": 37.1, "r²SCAN-D4": 34.4, "LC-ωPBE-D3(BJ)": 37.3, "ωB97M-V in C-PCM": 44.5}, "energy_without_thermal_terms_by_ωB97M-V_kJ_per_mol": -39.4, "centre": "Si2", "centre's_charge": 2.0, "centre's_neighbours": [{"atoms": "Si2–O7", "group": "OH(Si), which leaves", "length_ang": 3.6, "bond_order": 0, "charge": -0.89, "hydrogen_bonds_accepted": 1}, {"atoms": "Si2–F1", "group": "F", "length_ang": 1.61, "bond_order": 0.62, "charge": -0.58, "hydrogen_bonds_accepted": 0}, {"atoms": "Si2–O3", "group": "O(Si)", "length_ang": 1.606, "bond_order": 0.75, "charge": -1.01, "hydrogen_bonds_accepted": 0}, {"atoms": "Si2–O5", "group": "O(Si)", "length_ang": 1.606, "bond_order": 0.75, "charge": -1.01, "hydrogen_bonds_accepted": 0}, {"atoms": "Si2–O14", "group": "OH", "length_ang": 1.619, "bond_order": 0.77, "charge": -0.91, "hydrogen_bonds_accepted": 1}]}], "barrier": {"at_25_C_kJ_per_mol": {"ωB97M-V": 70.7, "PBE0-D3(BJ)": 66.9, "r²SCAN-D4": 58.5, "LC-ωPBE-D3(BJ)": 66.6, "ωB97M-V in C-PCM": 78.0}, "range_over_the_methods_kJ_per_mol": 19.5, "that_range_as_percent_of_ωB97M-V's_barrier": 28, "by_ωB97M-V_it_runs": "from the separate reactants to saddle 2", "its_parts_by_ωB97M-V_kJ_per_mol": {"energy_in_a_vacuum": -0.7, "the_continuum": -4.3, "zero_point_energy": 4.3, "thermal_enthalpy": -7.8, "minus_T_times_entropy": 79.1}, "the_same_rise_by_the_structures'_B3LYP-D4_kJ_per_mol": 73.8}, "rates": [{"celsius": 25, "barrier_by_ωB97M-V_kJ_per_mol": 70.7, "log10_of_the_rate_per_second_with_1_mol_per_L_of_etchant": {"ωB97M-V": 0.4, "PBE0-D3(BJ)": 1.1, "r²SCAN-D4": 2.5, "LC-ωPBE-D3(BJ)": 1.1, "ωB97M-V in C-PCM": -0.9}, "log10_of_the_dilute_rate_constant_from_the_separate_reactants_by_ωB97M-V_L_per_mol_s": 0.4}, {"celsius": 80, "barrier_by_ωB97M-V_kJ_per_mol": 84.3, "log10_of_the_rate_per_second_with_1_mol_per_L_of_etchant": {"ωB97M-V": 0.4, "PBE0-D3(BJ)": 0.9, "r²SCAN-D4": 2.2, "LC-ωPBE-D3(BJ)": 1.0, "ωB97M-V in C-PCM": -0.7}}], "another_path": {"mechanism": "associative: the centre takes a new group, and the bond breaks afterwards", "points": ["the reactants' complex", "saddle 1", "intermediate 1", {"point": "saddle 3", "what": "Between the two ends of its descents, H26 moves from O9 to O13 and H31 moves from O12 to O7.", "unstable_mode_per_cm": "476i", "that_mode_mostly_changes": ["O13–H26", "O9–H26", "O12–H31"], "free_energy_at_25_C_kJ_per_mol": {"ωB97M-V": 72.7, "PBE0-D3(BJ)": 63.8, "r²SCAN-D4": 55.7, "LC-ωPBE-D3(BJ)": 65.8, "ωB97M-V in C-PCM": 72.9}, "energy_without_thermal_terms_by_ωB97M-V_kJ_per_mol": 5.2, "centre": "Si2", "centre's_charge": 1.93, "centre's_neighbours": [{"atoms": "Si2–O7", "group": "OH(Si), which leaves", "length_ang": 1.885, "bond_order": 0.41, "charge": -0.88, "hydrogen_bonds_accepted": 0}, {"atoms": "Si2–F1", "group": "F", "length_ang": 1.683, "bond_order": 0.53, "charge": -0.62, "hydrogen_bonds_accepted": 0, "angle_from_the_leaving_atom": 175}, {"atoms": "Si2–O3", "group": "O(Si)", "length_ang": 1.639, "bond_order": 0.71, "charge": -1.01, "hydrogen_bonds_accepted": 0, "angle_from_the_leaving_atom": 91}, {"atoms": "Si2–O5", "group": "O(Si)", "length_ang": 1.65, "bond_order": 0.68, "charge": -1.01, "hydrogen_bonds_accepted": 0, "angle_from_the_leaving_atom": 85}, {"atoms": "Si2–O9", "group": "OH₂", "length_ang": 1.693, "bond_order": 0.63, "charge": -0.77, "hydrogen_bonds_accepted": 0, "angle_from_the_leaving_atom": 86}], "other_changing_bonds": [{"atoms": "O7–H31", "length_ang": 1.114, "bond_order": 0.51}, {"atoms": "O9–H26", "length_ang": 1.136, "bond_order": 0.48}, {"atoms": "O12–H31", "length_ang": 1.326, "bond_order": 0.32}, {"atoms": "O13–H26", "length_ang": 1.287, "bond_order": 0.35}]}, {"point": "intermediate 2", "what": "an adduct", "molecules": "Si₄H₁₁O₄F + C₂H₄O₂ + 3 H₂O", "free_energy_at_25_C_kJ_per_mol": {"ωB97M-V": 61.3, "PBE0-D3(BJ)": 64.0, "r²SCAN-D4": 56.2, "LC-ωPBE-D3(BJ)": 64.4, "ωB97M-V in C-PCM": 65.9}, "energy_without_thermal_terms_by_ωB97M-V_kJ_per_mol": -23.7, "centre": "Si2", "centre's_charge": 1.92, "centre's_neighbours": [{"atoms": "Si2–O7", "group": "OH(Si), which leaves", "length_ang": 2.005, "bond_order": 0.32, "charge": -0.85, "hydrogen_bonds_accepted": 0}, {"atoms": "Si2–F1", "group": "F", "length_ang": 1.673, "bond_order": 0.54, "charge": -0.62, "hydrogen_bonds_accepted": 0, "angle_from_the_leaving_atom": 177}, {"atoms": "Si2–O3", "group": "O(Si)", "length_ang": 1.644, "bond_order": 0.69, "charge": -1.0, "hydrogen_bonds_accepted": 0, "angle_from_the_leaving_atom": 83}, {"atoms": "Si2–O5", "group": "O(Si)", "length_ang": 1.65, "bond_order": 0.69, "charge": -1.01, "hydrogen_bonds_accepted": 1, "angle_from_the_leaving_atom": 87}, {"atoms": "Si2–O15", "group": "OH", "length_ang": 1.649, "bond_order": 0.73, "charge": -0.85, "hydrogen_bonds_accepted": 1, "angle_from_the_leaving_atom": 88}]}, {"point": "saddle 4", "what": "Between the two ends of its descents, Si2–O7 breaks.", "unstable_mode_per_cm": "79i", "that_mode_mostly_changes": ["Si2–O7"], "free_energy_at_25_C_kJ_per_mol": {"ωB97M-V": 62.0, "PBE0-D3(BJ)": 66.3, "r²SCAN-D4": 58.8, "LC-ωPBE-D3(BJ)": 67.0, "ωB97M-V in C-PCM": 66.0}, "energy_without_thermal_terms_by_ωB97M-V_kJ_per_mol": -24.0, "centre": "Si2", "centre's_charge": 1.94, "centre's_neighbours": [{"atoms": "Si2–O7", "group": "OH(Si), which leaves", "length_ang": 2.181, "bond_order": 0.24, "charge": -0.86, "hydrogen_bonds_accepted": 0}, {"atoms": "Si2–F1", "group": "F", "length_ang": 1.654, "bond_order": 0.56, "charge": -0.61, "hydrogen_bonds_accepted": 0, "angle_from_the_leaving_atom": 178}, {"atoms": "Si2–O3", "group": "O(Si)", "length_ang": 1.631, "bond_order": 0.7, "charge": -1.01, "hydrogen_bonds_accepted": 0, "angle_from_the_leaving_atom": 80}, {"atoms": "Si2–O5", "group": "O(Si)", "length_ang": 1.638, "bond_order": 0.71, "charge": -1.01, "hydrogen_bonds_accepted": 1, "angle_from_the_leaving_atom": 84}, {"atoms": "Si2–O15", "group": "OH", "length_ang": 1.637, "bond_order": 0.74, "charge": -0.86, "hydrogen_bonds_accepted": 1, "angle_from_the_leaving_atom": 85}]}, "the products' complex"], "barrier_at_25_C_kJ_per_mol": {"ωB97M-V": 72.7, "PBE0-D3(BJ)": 66.3, "r²SCAN-D4": 58.8, "LC-ωPBE-D3(BJ)": 67.0, "ωB97M-V in C-PCM": 72.9}}, "net_reaction": {"about": "That bond's reaction with the neutral reagent, between separate molecules in the continuum with no explicit water, each at 1 mol/L but for water, which is pure. Against eight measured equilibria, ωB97M-V's net reactions are 28 kJ/mol (109%) too favourable for the four in which HF replaces a borate's OH, and 6 (47%) off on average for the rest.", "smiles": "F[Si](O[SiH3])(O[SiH3])O[SiH3] + O >> O[SiH3] + O[Si](F)(O[SiH3])O[SiH3]", "free_energy_at_25_C_kJ_per_mol": {"ωB97M-V": 5.2, "PBE0-D3(BJ)": 6.0, "r²SCAN-D4": 4.6, "LC-ωPBE-D3(BJ)": 7.8, "CCSD(T)": 7.5, "ωB97M-V in C-PCM": 6.1}, "energy_without_thermal_terms_by_ωB97M-V_kJ_per_mol": 18.9}, "other_saddles_or_held_points": {"about": "These are the structures' own B3LYP-D4 energies, with no thermal terms, above the reactants' complex. None is on the paths above.", "list": [{"between": ["intermediate 2", "an adduct"], "is_a_saddle": true, "energy_kJ_per_mol": 29.8, "changing_bonds_ang": ["O–H 1.14", "O–H 1.29"]}, {"between": ["the reactants' complex", "an adduct"], "is_a_saddle": true, "energy_kJ_per_mol": 56.7, "changing_bonds_ang": ["Si–O 1.85", "O–H 1.12", "O–H 1.32"]}]}, "starts_in_the_search": 9261, "series": ["Si–OSiH₃, with F or OSiH₃ on the centre, in which what changes is the number of OSiH₃ groups on the centre", "Si(OSiH₃)₂R–OSiH₃, in which what changes is the group R on the centre", "Si(OSiH₃)₂F–OSiH₃ with each etchant"], "structures_ang": {"the separate cluster": ["F -1.086 2.367 -0.563", "Si -0.433 0.937 -0.238", "O 0.934 1.213 0.558", "Si 2.558 0.988 0.772", "O -1.490 0.125 0.658", "Si -1.911 -0.629 2.069", "O -0.168 0.209 -1.644", "Si -0.313 -1.086 -2.662", "H 3.202 2.317 0.859", "H 2.765 0.236 2.030", "H 3.104 0.226 -0.376", "H -2.403 -1.984 1.737", "H -2.980 0.158 2.723", "H -0.724 -0.715 2.952", "H 1.004 -1.755 -2.765", "H -0.735 -0.583 -3.988", "H -1.322 -2.026 -2.122"], "the reactants' complex": ["F -2.314 0.966 -2.494", "Si -1.259 0.457 -1.393", "O 0.192 0.434 -2.102", "Si 1.275 -0.609 -2.833", "O -1.299 1.515 -0.176", "Si -1.609 3.085 0.292", "O -1.694 -1.001 -0.906", "Si -2.682 -2.264 -0.509", "O 1.895 2.731 -1.394", "C 1.403 -3.499 0.216", "C 0.963 -2.164 0.742", "O 1.423 -1.098 0.339", "O 0.013 -2.237 1.654", "O 2.164 1.472 1.090", "O 0.590 1.973 3.221", "O -1.074 -0.009 2.392", "H 1.203 -0.361 -4.292", "H 2.627 -0.287 -2.337", "H 0.899 -2.007 -2.542", "H -0.325 3.796 0.461", "H -2.431 3.742 -0.749", "H -2.340 3.021 1.575", "H -1.908 -3.514 -0.655", "H -3.841 -2.270 -1.431", "H -3.145 -2.097 0.886", "H 1.123 1.810 4.014", "H 1.470 3.603 -1.405", "H 2.345 -3.403 -0.336", "H 0.622 -3.873 -0.467", "H 1.504 -4.224 1.035", "H 1.226 2.122 -1.755", "H 1.846 0.575 0.854", "H 2.066 1.996 0.264", "H 1.218 1.872 2.456", "H -0.465 0.667 2.790", "H -1.351 0.399 1.554", "H -0.330 -1.318 1.942"], "saddle 1": ["F -1.571 -0.628 -2.969", "Si -0.748 -1.143 -1.630", "O 0.762 -1.138 -2.224", "Si 1.642 -0.740 -3.558", "O -1.154 0.050 -0.605", "Si -2.187 1.331 -0.488", "O -1.479 -2.577 -1.442", "Si -1.313 -4.069 -0.757", "O 1.716 2.240 -1.205", "C -0.545 2.826 3.297", "C 0.323 2.372 2.163", "O 0.817 1.154 2.332", "O 0.566 3.056 1.173", "O 2.316 0.176 0.410", "O 0.453 -1.867 0.239", "O -0.921 -1.122 2.510", "H 1.354 0.656 -3.964", "H 3.073 -0.874 -3.203", "H 1.314 -1.659 -4.674", "H -2.289 1.692 0.942", "H -1.661 2.477 -1.265", "H -3.526 0.957 -1.003", "H 0.016 -4.646 -1.067", "H -2.368 -4.921 -1.353", "H -1.513 -4.003 0.708", "H 1.211 -1.243 0.284", "H 1.260 2.589 -0.404", "H 0.079 2.938 4.199", "H -1.303 2.059 3.514", "H -1.025 3.781 3.057", "H 1.016 2.122 -1.864", "H 3.266 0.109 0.588", "H 2.208 0.837 -0.324", "H 1.422 0.851 1.577", "H -0.059 -1.685 1.063", "H -0.753 -1.651 3.305", "H -0.397 -0.306 2.637"], "intermediate 1": ["F -2.186 0.156 -1.821", "Si -1.186 0.600 -0.492", "O 0.148 -0.109 -1.151", "Si 0.491 -0.971 -2.512", "O -1.473 2.206 -0.713", "Si -2.288 3.121 -1.817", "O -2.114 -0.287 0.567", "Si -3.506 -1.159 0.295", "O 1.569 2.998 0.384", "C 2.778 -2.707 0.694", "C 1.749 -1.879 1.398", "O 1.828 -0.649 1.501", "O 0.734 -2.555 1.882", "O 3.393 1.028 -0.046", "O -0.129 1.117 0.980", "O -1.087 -1.095 3.009", "H 0.213 -0.175 -3.732", "H 1.934 -1.299 -2.463", "H -0.294 -2.228 -2.555", "H -1.767 2.889 -3.186", "H -3.740 2.825 -1.783", "H -2.069 4.538 -1.444", "H -3.260 -2.280 -0.640", "H -4.584 -0.286 -0.220", "H -3.900 -1.701 1.615", "H 0.467 1.909 0.759", "H 2.317 2.381 0.169", "H 3.692 -2.126 0.527", "H 2.361 -3.010 -0.281", "H 2.993 -3.622 1.263", "H 1.345 3.435 -0.452", "H 2.947 0.353 0.516", "H 4.270 1.149 0.348", "H 0.498 0.413 1.294", "H -0.713 -0.377 3.543", "H -1.483 -0.656 2.223", "H 0.053 -1.947 2.341"], "saddle 2": ["F -1.031 0.900 -2.258", "Si -1.075 0.150 -0.726", "O -2.034 -1.065 -1.308", "Si -2.833 -2.359 -0.676", "O -1.753 1.503 -0.038", "Si -2.195 3.007 -0.542", "O -1.003 -0.592 0.915", "Si -1.607 0.108 2.296", "O 0.620 -0.022 -0.791", "C 2.538 -3.668 1.430", "C 1.642 -2.560 0.999", "O 0.446 -2.554 1.464", "O 2.068 -1.691 0.186", "O 1.693 2.138 0.873", "O 2.078 0.958 -2.723", "O 2.233 3.398 -1.521", "H -1.887 -3.401 -0.209", "H -3.668 -2.922 -1.764", "H -3.713 -1.956 0.448", "H -1.032 3.752 -1.081", "H -2.719 3.718 0.648", "H -3.258 2.937 -1.573", "H -3.062 0.364 2.211", "H -0.887 1.351 2.662", "H -1.371 -0.894 3.367", "H 1.340 -0.909 -0.223", "H 1.108 0.326 -1.606", "H 3.588 -3.408 1.253", "H 2.282 -4.555 0.826", "H 2.358 -3.915 2.484", "H -0.154 -1.734 1.174", "H 1.335 1.335 0.450", "H 0.963 2.477 1.414", "H 2.181 1.887 -2.390", "H 1.634 1.041 -3.581", "H 2.059 3.063 -0.608", "H 3.116 3.795 -1.483"], "the products' complex": ["F 1.949 -0.989 2.337", "Si 0.623 -0.474 1.584", "O -0.613 -1.091 2.402", "Si -2.168 -1.569 2.664", "O 0.713 -1.010 0.073", "Si 0.122 -1.925 -1.169", "O -2.224 0.495 -0.396", "Si -3.657 -0.095 -0.975", "O 1.556 2.474 -0.388", "C 4.265 -1.461 -0.992", "C 3.438 -0.240 -1.270", "O 2.766 -0.077 -2.280", "O 3.480 0.657 -0.291", "O 0.583 1.142 1.681", "O -1.981 2.207 1.624", "O -0.474 1.908 -2.018", "H -3.021 -0.378 2.881", "H -2.657 -2.335 1.496", "H -2.176 -2.424 3.872", "H 1.178 -2.877 -1.580", "H -1.065 -2.677 -0.700", "H -0.244 -1.055 -2.303", "H -4.393 0.944 -1.742", "H -4.521 -0.565 0.136", "H -3.324 -1.222 -1.874", "H 1.715 3.428 -0.325", "H 0.817 2.341 -1.049", "H 4.375 -2.066 -1.900", "H 3.749 -2.056 -0.220", "H 5.249 -1.179 -0.592", "H -2.229 1.138 0.370", "H -1.060 1.921 1.817", "H 0.984 1.696 0.950", "H 2.825 1.398 -0.454", "H -2.495 1.951 2.405", "H -0.982 2.682 -2.306", "H -1.102 1.380 -1.469"], "saddle 3": ["F -1.721 0.959 -2.250", "Si -1.598 0.294 -0.709", "O -2.399 -1.076 -1.117", "Si -3.121 -2.387 -0.429", "O -2.416 1.535 0.007", "Si -3.204 2.910 -0.457", "O -1.335 -0.337 1.048", "Si -1.973 0.415 2.421", "O 0.090 0.300 -0.841", "C 2.660 -2.558 1.796", "C 1.523 -1.743 1.253", "O 0.333 -2.042 1.554", "O 1.807 -0.752 0.497", "O 4.343 0.041 -0.214", "O 1.306 1.006 -2.946", "O 3.748 1.836 -2.179", "H -2.104 -3.341 0.072", "H -3.934 -3.041 -1.480", "H -4.000 -1.972 0.691", "H -2.264 3.856 -1.103", "H -3.754 3.518 0.776", "H -4.309 2.588 -1.391", "H -3.447 0.439 2.367", "H -1.406 1.764 2.612", "H -1.533 -0.462 3.532", "H 0.857 -0.184 -0.157", "H 0.545 0.607 -1.721", "H 3.297 -1.908 2.416", "H 3.279 -2.922 0.962", "H 2.295 -3.400 2.395", "H -0.584 -1.138 1.240", "H 4.770 0.422 0.568", "H 3.463 -0.272 0.101", "H 0.863 1.732 -3.410", "H 2.203 1.357 -2.684", "H 3.721 2.722 -1.787", "H 4.000 1.231 -1.434"], "intermediate 2": ["F 2.479 0.358 0.010", "Si 0.977 0.547 0.722", "O 1.559 0.797 2.239", "Si 3.023 0.944 2.988", "O 0.547 1.856 -0.186", "Si 0.010 3.392 0.117", "O -0.790 0.737 1.651", "Si -0.992 0.837 3.319", "O -2.788 0.474 0.119", "C 0.757 -2.950 -4.153", "C 0.298 -2.296 -2.885", "O 1.262 -2.076 -2.016", "O -0.876 -1.976 -2.673", "O -1.369 0.835 -2.217", "O 0.482 -0.941 0.211", "O -1.956 -2.125 -0.084", "H 3.787 2.075 2.411", "H 2.745 1.206 4.418", "H 3.805 -0.307 2.851", "H 0.457 3.827 1.460", "H -1.469 3.436 0.043", "H 0.583 4.278 -0.921", "H -0.418 2.094 3.840", "H -0.402 -0.340 3.987", "H -2.460 0.841 3.520", "H -2.399 0.712 -0.760", "H -2.777 -0.509 0.098", "H -0.100 -3.211 -4.785", "H 1.418 -2.252 -4.691", "H 1.350 -3.847 -3.918", "H -1.637 0.670 1.049", "H -0.567 1.148 -1.760", "H -1.199 -0.113 -2.382", "H -0.427 -1.281 0.373", "H 0.933 -1.622 -1.174", "H -2.188 -3.022 0.198", "H -1.660 -2.196 -1.019"], "saddle 4": ["F 2.569 0.393 -0.085", "Si 1.093 0.576 0.638", "O 1.610 0.809 2.167", "Si 3.010 0.962 3.029", "O 0.600 1.890 -0.206", "Si -0.016 3.387 0.159", "O -0.828 0.789 1.649", "Si -1.003 0.798 3.311", "O -2.849 0.509 0.068", "C 0.705 -3.026 -4.155", "C 0.279 -2.333 -2.896", "O 1.263 -2.108 -2.050", "O -0.885 -1.989 -2.669", "O -1.344 0.843 -2.244", "O 0.534 -0.889 0.167", "O -1.896 -2.061 -0.055", "H 3.785 2.125 2.536", "H 2.625 1.173 4.442", "H 3.824 -0.269 2.906", "H 0.353 3.764 1.542", "H -1.488 3.378 0.008", "H 0.573 4.346 -0.802", "H -0.403 2.019 3.888", "H -0.391 -0.410 3.906", "H -2.463 0.792 3.576", "H -2.426 0.742 -0.794", "H -2.798 -0.471 0.070", "H -0.165 -3.266 -4.777", "H 1.390 -2.365 -4.710", "H 1.263 -3.941 -3.905", "H -1.660 0.724 1.062", "H -0.546 1.166 -1.792", "H -1.175 -0.109 -2.388", "H -0.383 -1.207 0.343", "H 0.955 -1.628 -1.218", "H -2.086 -2.954 0.270", "H -1.623 -2.160 -0.994"]}, "run_times": ["search by a learned potential (OrbMol-v2) plus a model of solvation (37 atoms): 1,137 s on 32 vCPUs (AMD EPYC).", "convergence of saddles, with the descents to their ends, by B3LYP-D4 in C-PCM water, in PySCF, 7 runs (37 atoms): 1,031 to 2,135 s each on 16 vCPUs (AMD EPYC, Intel Xeon).", "relaxation of the lowest candidates by B3LYP-D4 in C-PCM water, in PySCF, 4 runs (37 atoms): 707 to 981 s each on 16 vCPUs (AMD EPYC, Intel Xeon).", "vibrations by B3LYP-D4 in C-PCM water, in PySCF, 16 runs (37 atoms): 637 to 1,100 s each on 32 vCPUs (AMD EPYC, Intel Xeon).", "def2-TZVPD single points in PySCF, in four functionals in SMD water, and in ωB97M-V also in C-PCM and a vacuum, 9 runs (37 atoms): 1,365 to 2,354 s each on 8 vCPUs (AMD EPYC, Intel Xeon).", "search by a learned potential (OrbMol-v2) plus a model of solvation, 3 runs (14 to 20 atoms): 109 to 767 s each on 16 vCPUs (AMD EPYC).", "relaxation of the lowest candidates by B3LYP-D4 in C-PCM water, in PySCF (17 atoms): 213 s on 8 vCPUs (AMD EPYC).", "vibrations by B3LYP-D4 in C-PCM water, in PySCF, 3 runs (14 to 20 atoms): 130 to 231 s each on 16 vCPUs (AMD EPYC).", "relaxation of the lowest candidates by B3LYP-D4 in C-PCM water, in PySCF, 4 runs (3 to 20 atoms): 17 to 327 s each on 4 vCPUs (AMD EPYC, Intel Xeon).", "search by a learned potential (OrbMol-v2) plus a model of solvation, 2 runs (3 to 6 atoms): 10 to 18 s each on 4 vCPUs (AMD EPYC).", "vibrations by B3LYP-D4 in C-PCM water, in PySCF, 2 runs (3 to 6 atoms): 7 to 21 s each on 4 vCPUs (AMD EPYC).", "def2-TZVPD single points in PySCF, in four functionals in SMD water, and in ωB97M-V also in C-PCM and a vacuum, 5 runs (3 to 20 atoms): 18 to 510 s each on 4 vCPUs (AMD EPYC)."]}